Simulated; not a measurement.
{"formula": "CdMn2I6", "space_group": "C2/m", "property": "magnetic ground state among collinear orders", "method": {"name": "r²SCAN+U+rVV10 (U = 1.7 eV on Mn)", "program": "dft", "known_error": "On oxides and halides with a U in our tests, it told rightly whether a magnet has a net moment or is an antiferromagnet in 158 of 184, missed measured ordered moments by 0.3 μB on average, and gave an order to 10 of 11 that really have none. Its competing phases and elements may have used any of our builds. Put on one zero, their energies agreed within 0.13 meV per atom in nine of ten, but about one magnetic run in fifty ended in another state."}, "notes": ["The moments are spins alone, and a site's is that within a sphere whose radius is about 0.4 of its atom's shortest bond.", "The values with spin–orbit coupling rest on a further run, with no atom moved and the spins started along c. All the others leave it out.", "In our tests on five chlorides and bromides, the gap in r²SCAN with a U was up to 1.5 eV too narrow.", "With spin–orbit coupling a gap in r²SCAN+U+rVV10 is usually too narrow, so it needn't be nearer the real one than the gap without."], "caution": "Some of these results are doubtful; see the notes after them.", "structure": {"cell": {"a": 14.203, "b": 4.357, "c": 11.461, "beta": 97.71}, "sites": [["Cd", "2a", 0, 0, 0], ["Mn", "4i", 0.288, 0, 0.2696], ["I", "4i", 0.096, 0, 0.2387], ["I", "4i", 0.1483, 0, 0.5994], ["I", "4i", 0.3652, 0, 0.0616]], "relaxed_in": "r²SCAN+U+rVV10 (U = 1.7 eV on Mn)", "starting_structure": "a calculated one from the Alexandria database"}, "values": {"magnetic_order": "antiferromagnetic", "kind_of_order_is_decided_in_this_method": true, "net_moment_μB_per_formula_unit": 0.0, "site_moments_μB": {"Mn": [4.51, -4.51]}, "with_spin_orbit": {"sizes_of_spin_moments_μB": {"Mn": 4.51}}, "without_it_on_the_same_k_points": {"sizes_of_spin_moments_μB": {"Mn": 4.51}}, "list_of_orders": [{"order": "the ground state's order (spins opposed in all of the Mn–Mn pairs at 4.37 Å, half at 5.95 Å, half at 6.51 Å, half at 7.42 Å and all at 7.47 Å)", "energy_meV_per_magnetic_atom": -15.9}, {"order": "spins opposed in all of the Mn–Mn pairs at 4.37 Å, half at 5.95 Å, half at 6.51 Å, half at 7.42 Å and none at 7.47 Å", "energy_meV_per_magnetic_atom": -15.6}, {"order": "spins opposed in none of the Mn–Mn pairs at 4.37 Å, all at 5.95 Å, all at 6.51 Å, all at 7.42 Å and none at 7.47 Å", "energy_meV_per_magnetic_atom": -1.3}, {"order": "spins opposed in none of the Mn–Mn pairs at 4.37 Å, all at 5.95 Å, all at 6.51 Å, none at 7.42 Å and all at 7.47 Å", "energy_meV_per_magnetic_atom": -1.2}, {"order": "parallel spins", "energy_meV_per_magnetic_atom": 0}]}, "ground_state": {"method": "r²SCAN+U+rVV10", "program": "dft", "energy_above_hull_meV_per_atom": 81}, "notes_on_the_results": {"notes": ["By their coarse meshes of k-points, the list's energies can be several meV off.", "Spins are opposed in all of the Mn–Mn pairs at 4.36 Å and in half at 5.94 Å. The spins form (110) layers 1.8 to 2.4 Å apart, two up and two down.", "This is the lowest state found from ten collinear starts. The list's distances and energies, per Mn, are from rougher runs with fewer k-points, on the structure relaxed from parallel spins. With the two compared states relaxed and with the full k-points, this state lies 16.2 meV per Mn below parallel spins. The list leaves out further states, from −1.1 up.", "The ground state's band edges weren't searched for again with spin–orbit coupling, so its gap with that may be too wide."]}}